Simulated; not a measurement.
{"formula": "BiCoF5", "space_group": "C2/c", "property": "altermagnetism and spin splitting", "method": {"name": "r²SCAN+U (U = 2.3 eV on Co)", "program": "dft", "known_error": "Its classing of a given order agreed with a second analysis for all 137 antiferromagnets in our tests, and r²SCAN overstated the largest splitting by 40% in the one metal that we set against photoemission (Yang et al., arXiv:2405.12575)."}, "notes": ["These values belong to the calculated collinear order, which may well not be the real one, and another order would have others.", "A mean splitting is over a k-mesh with points where symmetry allows no splitting, which in our tests made it typically 5% too low, and can hide most of a small one.", "The remaining notes are on the crystal's structure and ground state.", "In our tests on five chlorides and bromides, the gap in r²SCAN with a U was up to 1.5 eV too narrow. We have tested no fluoride, whose gap may be several eV too narrow.", "With spin–orbit coupling a gap in r²SCAN+U is usually too narrow, so it needn't be nearer the real one than the gap without.", "r²SCAN+U can choose the wrong magnetic order, or give one to a crystal that really has none."], "values": {"is_altermagnet": true, "largest_spin_moment_within_a_sphere_μB": 2.62, "wave_type": "d", "mean_splitting_in_the_top_1_eV_of_filled_states_eV": 0.055, "mean_splitting_in_the_bottom_1_eV_of_empty_states_eV": 0.031, "largest_splitting_in_those_filled_states_eV": 0.252, "is_clearly_below_other_sorts_of_order": false, "best_other_order_less_best_altermagnet_meV_per_magnetic_atom": null}, "structure": {"cell": {"a": 9.206, "b": 6.757, "c": 7.74, "beta": 114.67}, "sites": [["Bi", "4e", 0, 0.4462, 0.25], ["Co", "4a", 0, 0, 0], ["F", "4e", 0, 0.0985, 0.25], ["F", "8f", 0.0083, 0.307, 0.9645], ["F", "8f", 0.2361, 0.0186, 0.6228]], "relaxed_in": "r²SCAN+U (U = 2.3 eV on Co)", "starting_structure": "a calculated one from the Alexandria database"}, "ground_state": {"method": "r²SCAN+U", "program": "dft", "energy_above_hull_meV_per_atom": 65, "magnetic_order": "antiferromagnetic"}, "notes_on_the_results": {"notes": ["In the calculated order, spins are opposed in all of the Co–Co pairs at 3.87 Å. The real crystal's pattern can be another.", "It is an altermagnet, of d-wave type. No translation or inversion takes one spin's atoms to the other's, but a twofold rotation does. So the two spins' bands are split, with a sign that changes across two surfaces through Γ. Of the orders that were searched, the best that isn't an altermagnet came out no higher than it. That compares the best order of each sort on the structure and k-points of the search's rougher runs, and so leaves out what each gains by relaxing. The two oppose about the same shares of the near pairs of spins, so a list of orders by those shares may show them as one. An order that alternates from cell to cell is no altermagnet. For each of the 5 distinct ways to double the cell, the one that is most like this order was also run, with no atom moved from this order's own relaxed structure. The lowest of those, which alternates across the (100) planes, lies within 0.5 meV per Co of it, which is too close to rank.", "The splittings leave out spin–orbit coupling, and are between each band and the same band of the other spin at its k-point. The largest splitting found in the top 1 eV of the filled states is 0.25 eV, between −0.88 and −0.63 eV from the valence top, at a point near k = (0.63, 0.33, −0.4). Bands are paired in order of energy, which understates a splitting where they cross. Here k is in the reciprocal axes of the conventional cell."]}, "run_times": {"this_property": ["r²SCAN+U single point, 6 runs (spin-polarised): from 17 s (14 atoms, 120 k-points) to 57 s (28 atoms, 60 k-points) on 16 vCPUs (AMD EPYC), summing to 3.1 min."]}}